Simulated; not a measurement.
{"formula": "LiAgPa2O6", "space_group": "R3", "property": "effective masses", "method": {"name": "r²SCAN without spin–orbit coupling or phonons, as the bare bands' conductivity masses, averaged over each edge's carriers at 300 K", "program": "The DFT code and BoltzTraP2 26.3.1"}, "notes": ["A carrier's mass is the harmonic mean over directions.", "The distance to the next band is the least at one k-point, among the states within 0.1 eV of the edge.", "A density-of-states mass gives the effective density of states at 300 K, and can lie under the conductivity mass where a band isn't parabolic.", "In reality an actinide's 5f bands are much changed by spin–orbit coupling and by correlation, which are left out, so the figures for any edge that is made of them are only a rough guide.", "Coordinates of k are in the reciprocal axes of the conventional cell.", "The remaining notes are on the crystal's structure and ground state.", "Few compounds of Pa have been made, so a missing competing phase is likelier than usual.", "Where empty 5f levels set the gap, that in r²SCAN can be far narrower than a hybrid functional's, and we haven't tested it against measurement.", "With spin–orbit coupling a gap in r²SCAN is usually too narrow, so it needn't be nearer the real one than the gap without."], "caution": "Some of these results are doubtful; see the notes after them.", "values": {"electron_mass_mₑ": 2.9, "electron_masses_by_direction_mₑ": {"in the ab plane": 3.2, "along c": 2.4}, "electron_density_of_states_mass_mₑ": 2.4, "effective_density_of_conduction_states_at_300_K_per_cm3": 9.5e+19, "conduction_bottom_at": "Γ", "distance_to_the_next_conduction_band_eV": 0.33, "hole_mass_mₑ": 3.7, "hole_masses_by_direction_mₑ": {"in the ab plane": 2.7, "along c": 16}, "hole_density_of_states_mass_mₑ": 11, "effective_density_of_valence_states_at_300_K_per_cm3": 9.3e+20, "valence_top_at": "zone-boundary point k = (0, 0.5, 1)", "distance_to_the_next_valence_band_eV": 0.19}, "structure": {"cell": {"a": 5.649, "c": 15.224}, "sites": [["Li", "3a", 0, 0, 0], ["Ag", "3a", 0, 0, 0.4703], ["Pa", "3a", 0, 0, 0.2207], ["Pa", "3a", 0, 0, 0.7134], ["O", "9b", 0.0217, 0.3343, 0.2998], ["O", "9b", 0.0711, 0.7244, 0.7946]], "relaxed_in": "r²SCAN", "starting_structure": "a calculated one from the Alexandria database"}, "ground_state": {"method": "r²SCAN", "program": "dft", "energy_above_hull_meV_per_atom": 59, "magnetic_order": "none"}, "notes_on_the_results": {"on_the_method": {"known_error": "We have no test on bands as narrow as its holes', whose masses depend strongly on the functional, and whose real carriers often hop as small polarons."}}, "run_times": {"this_property": ["r²SCAN single point with band energies, 2 runs (10 atoms, 4×4×4 k-mesh): 7 s (bands at 1 k-point) and 14 s (bands at 74 k-points) on 4 vCPUs (Intel Xeon).", "r²SCAN single point with band energies, 4 runs (10 atoms, 4×4×4 k-mesh): from 8 s (bands at 298 k-points) to 14 s (bands at 320 k-points) on 16 vCPUs (Intel Xeon), summing to 42 s.", "BoltzTraP2, band interpolation and Boltzmann transport (10 atoms, 5 bands, 501 irreducible k-points): 7 s on 4 vCPUs (AMD EPYC).", "Together these used 13 vCPU-minutes."]}}